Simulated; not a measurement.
{"formula": "CuNiS4", "space_group": "C2/c", "property": "magnetic moments under pressure", "method": {"name": "r²SCAN+rVV10, from cells of slightly less and more volume with the shape and atoms relaxed, at 0 K", "program": "dft", "known_error": "In our tests of r²SCAN on three strongly magnetic metals, the net moment's fall with pressure was within 12% of the measured one in two of them, but three times too small in YFe₂, and in 29 crystals whose d ln m/d ln V was 1 or more, another meta-GGA found no magnetic order in half, and typically differed by a factor of two in the rest."}, "notes": ["Its molecules, chains or layers are only weakly bound to one another, so the modulus, and any slope per GPa, is rough."], "caution": "Some of these results are doubtful; see the notes after them.", "values": {"log_moment_slope_with_log_volume": null, "hydrostatic_bulk_modulus_GPa": 13.0}, "structure": {"cell": {"a": 12.149, "b": 7.216, "c": 5.404, "beta": 115.4}, "sites": [["Cu", "4e", 0, 0.267, 0.25], ["Ni", "4c", 0.25, 0.25, 0], ["S", "8f", 0.0684, 0.1799, 0.9465], ["S", "8f", 0.1956, 0.328, 0.5679]], "relaxed_in": "r²SCAN+rVV10", "starting_structure": "a calculated one from the Alexandria database"}, "ground_state": {"method": "r²SCAN+rVV10", "program": "dft", "energy_above_hull_meV_per_atom": 151, "magnetic_order": "ferromagnetic", "kind_of_order_is_decided_in_this_method": false}, "notes_on_the_results": {"notes": ["With 2% less and more volume (steps of 0.02 in ln V), and the shape and atoms relaxed, in the same magnetic order, the pressure changes by +0.25 and −0.27 GPa, which is a bulk modulus of 13.0 GPa. Each 1% of volume changes a by −0.07%, b by 1.09% and c by −0.01%, and the angles too.", "The integral of the spin density's size, which is 0.15 μB per atom, changes by −11.34% when squeezed and by +6.27% when stretched. Those make no single slope, as where the spin state changes. The squeezed side alone gives a d ln m/d ln V of 5.67 and the stretched side 3.13, and neither counts as a result.", "Its elastic constants give a hydrostatic bulk modulus of 14.2 GPa instead, so the modulus and any slopes are rough.", "The remaining notes are on the crystal's structure and ground state.", "The crystal's relaxation moved far from the starting structure.", "The magnetic order is undecided, since the lowest states are too close to rank with confidence. DFT often gives a metal weak moments that the real one lacks, so this one's may not be real."]}, "run_times": {"this_property": ["r²SCAN+rVV10 relaxation in a fixed cell, 7 runs (12 atoms, 432 k-points, spin-polarised): from 37 s (2 steps) to 61 s (4 steps) on 16 vCPUs (AMD EPYC), summing to 6.0 min."]}}